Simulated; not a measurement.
{"property": "core-level binding energies and their shifts (XPS)", "surface": "bare Mo(110)", "species": "AlCl3 (aluminium trichloride), adsorbed whole. Its Al is bonded to 2 Mo of the surface; 1 of its Cl is bonded to 1 Mo of the surface; 1 of its Cl is bonded to 2 Mo of the surface.", "structure_from": "r²SCAN+rVV10 in our DFT code relaxed it, after a search with a learned potential. It's the lowest structure found in which the adsorbate stays whole, but the search also met a lower product of a reaction. In that functional it lies at -2.75 eV from the clean slab and the free adsorbate.", "series": ["Core levels after adsorption of the methylaluminium chlorides on bare Mo(110), changing the number of Cl", "Core levels after adsorption of compounds of Al on bare Mo(110), changing the ligands", "Core levels after adsorption of the compounds MCl3 on bare Mo(110), changing the central atom M", "Core levels after adsorption of AlCl3 on the close-packed faces of bare metals, changing the metal", "Core levels after adsorption of AlCl3 on the metals, nitrides and oxides that meet in selective deposition, changing the surface"], "slab": "The slab was cut from the bulk crystal, with 4 atomic layers. The lowest 2 are held at the bulk's places. Here its cell has 64 Mo, Al and 3 Cl in all, on 1.12 nm², which makes 0.89 of the added species per nm².", "definition": "A binding energy is the energy that takes one electron out of that atom's core shell, with the other electrons relaxed and the nuclei held, as in the main line of an X-ray photoelectron spectrum (XPS). It counts from the Fermi level. For a shift from a gas, the clean face's work function is added. A shift is this line less the other, so that a positive one is a higher binding energy. Its initial-state part is the change in the depth of the shell's Kohn–Sham level without a hole, and its final-state part is the rest, which is negative where the hole is better screened. Satellites, multiplets and vibrations are left out.", "method": "Plane-wave PAW DFT in VASP 6.6.1, in r²SCAN, RPBE and PBEsol, all on that one structure, with a cutoff of 450 eV, real-space projectors, Gaussian smearing of 0.15 eV, a Γ-centred 3×3 mesh, and the Coulomb kernel cut off across the vacuum. The PAW files are Mo_sv, Al_GW and Cl_GW. Each energy is the difference of two self-consistent total energies, with and without the hole (ΔSCF). The hole is spherical and has no spin, and the rest of the core is frozen. The runs have no spin. The electron goes to the Fermi level. Our own classical correction, for a charge and its mirror image with the calculated dipole, takes out the repulsion of the hole's periodic images. Charges are Bader's, from critic2, and count the hole's own. They're only a rough guide to a shift, since a hole makes its atom's basin swell, and the border between two atoms of one element moves easily. So a species' gain of Bader electrons overstates what the hole draws from the slab, most of all where its atom is bonded to the surface. A bond here is a distance within about 0.4 Å of the sum of two covalent radii.", "scale": "The calculation gives only differences, so each functional is made to match one measured line of each element, which no shift depends on: Al 2p3/2 at 72.7 eV from the Fermi level in aluminium (as given by Preobrajenski et al., 2021); Cl 2p3/2 at 207.39 eV in HCl gas (as given by Beach, 1985); Mo 3d5/2 at 227.9 eV from the Fermi level in molybdenum (as given by the X-Ray Data Booklet).", "known_errors": "Our lab check was on faces of metals, clean and with atoms or small molecules. r²SCAN missed 19 measured shifts of the substrate's own top atoms by 0.07 eV on average, or 20% of their mean size (RPBE by 0.06 eV and PBEsol by 0.06 eV), and by 0.1 at most, and had the right sign in 15 of the 15 of 0.2 eV or more. It missed 34 binding energies by 0.20 eV on average, or 0.05% (RPBE by 0.26 eV and PBEsol by 0.27 eV), and by 0.7 at most. In a change of those from one species or surface to another it missed by 0.29 eV, or 23% of the changes' mean size. That met our own marks. It had no case like this one, with such a species on this sort of substrate, so these values' errors may be larger. The scale of Al is set in a metallic crystal, and carries over to other materials less well. On such scales r²SCAN's binding energies of gases were off from measurements by -0.1 to +0.1 eV for Sn, -1.2 to -0.3 eV for Ti, -1.1 to -0.3 eV for Cr, +0.3 to +0.4 eV for Fe and +0.2 to +0.9 eV for Co (at most 0.3%), and no other element was tested. A distance between such a line and another element's has that error too, and shifts between like compounds should be surer. On the molecules by which we chose the PAW files, r²SCAN's shifts differed on average from those of all-electron PySCF, whose whole core relaxes, by 0.15 eV for Al (6%; 6 molecules; 0.09 eV in the final-state part alone), 0.09 eV for Cl (3%; 7 molecules; 0.03 eV in the final-state part alone) and 0.17 eV for Mo (3%; 4 molecules; 0.04 eV in the final-state part alone). In tests on Al, Cu or Ru, a line moved by 0.02 eV on average and 0.07 at most with the holes twice as far apart, at the same coverage (6 holes, in PBEsol); by 0.01 eV on average and 0.02 at most with a finer k-mesh (6 holes, in PBEsol); by 0.04 eV on average and 0.14 at most with a cutoff of 600 eV and exact projectors (6 holes, in r²SCAN). At the top of a tall species the holes' distance moved one by 0.11 eV. No thicker slab of a metal was tested. No shift of a surface species from a free molecule was checked against measurements, and such a one also has the error of the face's vacuum level. The lines are for this coverage, and include the field of the species in the other cells. In three PBEsol tests outside metals, a quarter of the coverage moved a line by 0.14 to 0.37 eV, or 14 to 27% of the species' change to the vacuum level. A line also depends on its structure: bonds 0.02 Å shorter moved one molecule's Hf 4f by 0.22 eV.", "substrate": {"about": "Its own lines are of a hole in a supercell of 64 atoms of the bulk crystal, at the slab's calculated lattice. The scales' crystals have lattices of their own, so even a pure metal's line can differ a little from the one that sets its scale.", "binding_energy_eV": {"Mo 3d5/2": {"r²SCAN": 227.9, "RPBE": 227.9, "PBEsol": 227.9}}, "clean_face's_work_function_eV": {"r²SCAN": 4.63, "RPBE": 4.45, "PBEsol": 4.74}, "work_function_with_the_species_in_r²SCAN_eV": 5.1}, "lines": [{"line": "Al 2p3/2", "atom": "Al1", "which_is": "Al in AlCl3, bonded to 3 Cl, and to 2 Mo of the surface", "atoms_like_it_with_itself": 1, "bond_lengths_ang": {"Cl": [2.11, 2.28, 2.41], "surface Mo": [2.6, 2.98]}, "height_over_the_clean_face's_outermost_heavy_atom_ang": 2.4, "binding_energy_eV": {"r²SCAN": 73.72, "RPBE": 73.66, "PBEsol": 73.6}, "shifts": [{"from": "free AlCl3's Al bonded to 3 Cl", "eV": {"r²SCAN": -4.28, "RPBE": -4.28, "PBEsol": -4.06}, "initial-state_part_in_r²SCAN_eV": -1.19, "final-state_part_in_r²SCAN_eV": -3.09}], "in_r²SCAN": {"bader_charge_without_and_with_the_hole_e": [1.91, 1.29], "species'_gain_of_bader_electrons_with_the_hole": 1.34, "correction_for_the_hole's_images_already_included_eV": -0.01}}, {"line": "Cl 2p3/2", "atom": "Cl2", "which_is": "Cl in AlCl3, bonded to Al, and to 2 Mo of the surface", "atoms_like_it_with_itself": 1, "bond_lengths_ang": {"Al": [2.41], "surface Mo": [2.58, 2.66]}, "height_over_the_clean_face's_outermost_heavy_atom_ang": 2.3, "binding_energy_eV": {"r²SCAN": 199.32, "RPBE": 199.32, "PBEsol": 199.35}, "shifts": [{"from": "free AlCl3's Cl bonded to Al", "eV": {"r²SCAN": -2.48, "RPBE": -2.57, "PBEsol": -2.35}, "initial-state_part_in_r²SCAN_eV": 0.73, "final-state_part_in_r²SCAN_eV": -3.21}], "in_r²SCAN": {"bader_charge_without_and_with_the_hole_e": [-0.75, -0.15], "species'_gain_of_bader_electrons_with_the_hole": 0.62, "correction_for_the_hole's_images_already_included_eV": -0.01}}, {"line": "Cl 2p3/2", "atom": "Cl3", "which_is": "Cl in AlCl3, bonded to Al, and to Mo of the surface", "atoms_like_it_with_itself": 1, "bond_lengths_ang": {"Al": [2.28], "surface Mo": [2.56]}, "height_over_the_clean_face's_outermost_heavy_atom_ang": 2.7, "binding_energy_eV": {"r²SCAN": 198.93, "RPBE": 198.93, "PBEsol": 198.93}, "shifts": [{"from": "free AlCl3's Cl bonded to Al", "eV": {"r²SCAN": -2.86, "RPBE": -2.97, "PBEsol": -2.77}, "initial-state_part_in_r²SCAN_eV": 0.15, "final-state_part_in_r²SCAN_eV": -3.01}], "in_r²SCAN": {"bader_charge_without_and_with_the_hole_e": [-0.77, -0.12], "species'_gain_of_bader_electrons_with_the_hole": 0.69, "correction_for_the_hole's_images_already_included_eV": -0.02}}, {"line": "Cl 2p3/2", "atom": "Cl4", "which_is": "Cl in AlCl3, bonded to Al", "atoms_like_it_with_itself": 1, "bond_lengths_ang": {"Al": [2.11]}, "height_over_the_clean_face's_outermost_heavy_atom_ang": 4.2, "doubt": "The hole draws much of an electron from the slab, although it lies over 4 Å above the surface. That state may be weak in a spectrum, whose main line would then lie higher.", "binding_energy_eV": {"r²SCAN": 198.67, "RPBE": 198.69, "PBEsol": 198.65}, "shifts": [{"from": "free AlCl3's Cl bonded to Al", "eV": {"r²SCAN": -3.12, "RPBE": -3.2, "PBEsol": -3.05}, "initial-state_part_in_r²SCAN_eV": -1.06, "final-state_part_in_r²SCAN_eV": -2.06}], "in_r²SCAN": {"bader_charge_without_and_with_the_hole_e": [-0.81, -0.05], "species'_gain_of_bader_electrons_with_the_hole": 0.76, "correction_for_the_hole's_images_already_included_eV": -0.15}}, {"line": "Mo 3d5/2", "atom": "Mo5", "which_is": "surface Mo bonded to 10 Mo, and to Cl and Al of the species", "atoms_like_it_with_itself": 1, "bond_lengths_ang": {"Mo": "2.70 to 3.16", "species Cl": [2.56], "species Al": [2.98]}, "height_over_the_clean_face's_outermost_heavy_atom_ang": 0.1, "binding_energy_eV": {"r²SCAN": 227.89, "RPBE": 227.87, "PBEsol": 227.87}, "shifts": [{"from": "the substrate's own line", "eV": {"r²SCAN": 0.0, "RPBE": -0.03, "PBEsol": -0.02}, "initial-state_part_in_r²SCAN_eV": 0.14, "final-state_part_in_r²SCAN_eV": -0.14}], "in_r²SCAN": {"bader_charge_without_and_with_the_hole_e": [0.17, -0.27], "correction_for_the_hole's_images_already_included_eV": 0.0}}, {"line": "Mo 3d5/2", "atom": "Mo6", "which_is": "surface Mo bonded to 10 Mo, and to Al of the species", "atoms_like_it_with_itself": 1, "bond_lengths_ang": {"Mo": "2.60 to 3.21", "species Al": [2.6]}, "height_over_the_clean_face's_outermost_heavy_atom_ang": -0.1, "binding_energy_eV": {"r²SCAN": 227.4, "RPBE": 227.42, "PBEsol": 227.41}, "shifts": [{"from": "the substrate's own line", "eV": {"r²SCAN": -0.49, "RPBE": -0.48, "PBEsol": -0.48}, "initial-state_part_in_r²SCAN_eV": -0.46, "final-state_part_in_r²SCAN_eV": -0.03}], "in_r²SCAN": {"bader_charge_without_and_with_the_hole_e": [-0.49, -0.95], "correction_for_the_hole's_images_already_included_eV": 0.0}}, {"line": "Mo 3d5/2", "atom": "Mo7", "which_is": "surface Mo bonded to 10 Mo, and to Cl of the species", "atoms_like_it_with_itself": 2, "bond_lengths_ang": {"Mo": "2.67 to 3.21", "species Cl": [2.58]}, "height_over_the_clean_face's_outermost_heavy_atom_ang": 0.0, "binding_energy_eV": {"r²SCAN": 227.75, "RPBE": 227.74, "PBEsol": 227.74}, "shifts": [{"from": "the substrate's own line", "eV": {"r²SCAN": -0.15, "RPBE": -0.16, "PBEsol": -0.15}, "initial-state_part_in_r²SCAN_eV": -0.01, "final-state_part_in_r²SCAN_eV": -0.14}], "in_r²SCAN": {"bader_charge_without_and_with_the_hole_e": [0.15, -0.28], "range_of_the_like_atoms'_initial-state_shifts_from_this_one_eV": [0.0, 0.07], "correction_for_the_hole's_images_already_included_eV": 0.0}}], "agreement_of_the_functionals": {"shifts_whose_sign_they_agree_on": 6, "shifts_whose_sign_they_disagree_on": 0, "other_shifts_within_0.1_eV_of_zero_in_one_or_more": 1, "their_mean_span": "0.12 eV, or 6% of the shifts' mean size"}, "clean_face's_top_atoms'_binding_energies_in_r²SCAN_eV": ["Mo bonded to 10 Mo, 0.0 Å deep: 227.71", "Mo bonded to 14 Mo, 2.1 Å deep: 228.03"], "structure": {"about": "In Å, with z along the outward normal. The atoms with lines are numbered, and the rest of the species and the slab's nearest atoms follow.", "cell_ang": [[10.891, 0.0, 0.0], [-3.63, 10.268, 0.0], [0.0, 0.0, 21.0]], "atoms": ["Al1 0.00 0.00 0.00", "Cl2 0.19 -2.40 -0.08", "Cl3 -2.24 0.24 0.30", "Cl4 0.89 0.51 1.84", "Mo5 -1.95 0.29 -2.24", "Mo6 0.80 0.35 -2.45", "Mo7 -1.06 -2.26 -2.33", "Mo 1.71 1.60 -4.53", "Mo -0.15 -1.00 -4.50", "Mo 1.68 -2.31 -2.27", "Mo -1.96 -3.56 -4.50", "Mo 3.49 0.29 -2.33", "Mo -0.13 2.87 -2.35", "Mo -3.76 -2.29 -2.37", "Mo -2.85 2.86 -2.37", "Mo -2.85 -0.99 -4.48", "Mo -4.69 0.29 -2.37", "Mo -1.04 1.58 -4.50", "Mo -0.13 -4.87 -2.38", "Mo 2.60 -0.99 -4.49", "Mo 2.60 2.85 -2.37", "Mo 0.77 -3.55 -4.48", "Mo -3.75 1.57 -4.48", "Mo -2.87 -4.85 -2.36"]}, "run_times": ["the ground state of a slab in VASP, in PBEsol and then RPBE and then r²SCAN (68 atoms): 3,356 s on 16 vCPUs (AMD EPYC).", "a core hole of a slab in VASP, in PBEsol and then RPBE and then r²SCAN, 7 runs (68 atoms): 2,094 to 4,319 s each on 16 vCPUs (AMD EPYC, Intel Xeon)."]}